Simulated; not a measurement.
{"formula": "K2Co2PaO6", "space_group": "P1", "property": "band gap", "method": {"name": "HSE06, without phonons or spin–orbit coupling, but for the values that name the coupling", "program": "dft", "known_error": "In our tests on 44 magnetic insulators of 3d metals, HSE06 missed the measured gap, mostly an edge of absorption, by 0.7 eV on average, and was usually too wide."}, "notes": ["The least direct gap is taken within one spin.", "HSE06's band edges were sought on its k-mesh, at points where the ground state's bands lie at or near their edges, and where its own levels pointed to a narrower gap. So a place that symmetry doesn't fix is usually taken from those bands, and is only rough.", "That is with the moments along c, and is only an estimate, since a magnet's band edges may be other states in the two methods.", "Coordinates of k are in the reciprocal axes of the conventional cell.", "The remaining notes are on the crystal's structure and ground state.", "Few compounds of Pa have been made, so a missing competing phase is likelier than usual.", "r²SCAN+U can choose the wrong magnetic order, or give one to a crystal that really has none.", "With a U, an order of the d orbitals can distort a crystal far more than it really does."], "structure": {"cell": {"a": 5.934, "b": 6.003, "c": 6.812, "alpha": 90.35, "beta": 115.74, "gamma": 119.28}, "sites": [["K", "1a", 0, 0, 0], ["K", "1a", 0.179, 0.5881, 0.7608], ["Co", "1a", 0.4133, 0.2062, 0.6169], ["Co", "1a", 0.7653, 0.3727, 0.1516], ["Pa", "1a", 0.5853, 0.7895, 0.3712], ["O", "1a", 0.0728, 0.0953, 0.6113], ["O", "1a", 0.127, 0.4997, 0.1589], ["O", "1a", 0.5167, 0.9761, 0.6077], ["O", "1a", 0.5267, 0.0327, 0.1495], ["O", "1a", 0.6323, 0.5356, 0.6091], ["O", "1a", 0.687, 0.6369, 0.165]], "relaxed_in": "r²SCAN+U (U = 2.3 eV on Co)", "starting_structure": "a calculated one from the Alexandria database"}, "values": {"band_gap_eV": 2.29, "gap_type": "between opposite spins", "valence_top_at": "zone-boundary point k = (0, 0.5, −0.5)", "conduction_bottom_at": "zone-boundary point k = (0, 0.5, −0.5)", "least_direct_gap_eV": 2.9, "least_direct_gap_at": "near k = (−0.59, 0.31, 0.64)", "band_gap_with_spin_orbit_eV": 2.26, "sizes_of_the_largest_moments_within_atomic_spheres_μB": {"Co": 2.81, "O": 0.26}}, "ground_state": {"method": "r²SCAN+U", "program": "dft", "energy_above_hull_meV_per_atom": 131, "band_gap_eV": 1.41, "band_gap_with_spin_orbit_eV": 1.39, "magnetic_order": "ferrimagnetic"}, "notes_on_the_results": {"notes": ["The valence top is in the majority spin, and the conduction bottom in the other.", "The gap with spin–orbit coupling is HSE06's, less the 0.03 eV that the coupling takes from the gap in r²SCAN+U on this structure.", "The remaining notes are on the crystal's structure and ground state.", "The crystal's relaxation began in space group R-3m with 11 atoms in the primitive cell, and didn't keep that symmetry."]}, "run_times": {"this_property": ["HSE06 single point with band energies (11 atoms, 48 k-points, bands at 7 k-points, spin-polarised): 7.4 min on 16 vCPUs (Intel Xeon)."]}}